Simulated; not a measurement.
{"what": "The least recoil energy that knocks O off a surface, as in sputtering and in the ion step of plasma atomic layer etching", "surface": "fluorinated monoclinic HfO₂(001), with 7.6 bridging F per nm²", "kick": "It's given to the O atom, along the outward normal.", "series": "Other records change the material, its ending, the modifier, its coverage, the kicked atoms or the angle.", "method": "Born–Oppenheimer molecular dynamics in plane-wave PAW DFT, with r²SCAN in VASP, a cutoff of 400 eV and no dipole correction. It has Γ alone, Gaussian smearing of 0.08 eV, whose free energy it follows, and the PAW files F, Hf_pv and O.", "search": "The kicked atoms are given one common velocity, and the rest start still, at 0 K. Velocity Verlet moves them on VASP's forces, with no thermostat and a time step that keeps each move under about 0.1 Å. As bonds stretch, the electrons are solved again from spin-polarised starts, and a lower state is taken. A trial near the threshold then goes back to about where that state became the lower. The energy that it still gains is added to the outward motion of the kicked atoms and their ligands. A trial ends once the leading atom has turned back, or has come clear, with whatever it carries, by 2.5 Å more than the covalent radii's sum and at least 4 Å, or by 0.8 Å less once it's over the whole slab and pulled by under 0.2 eV/Å. One that does neither in 1.6 ps or 700 steps, or that nears the slab's next image, counts as not leaving. One that is clear counts as leaving if it has energy to spare. That is its kinetic energy along the normal, less the binding that remains and the numerical drift of the total energy, of which a hot molecule, or one with atoms that weren't kicked, is charged only its rise's share. The binding comes from the slab and the fragment calculated apart, each neutral and as it stands. Kicks are tried until one that takes it off and one that doesn't lie within 6%. That assumes that a stronger kick never does less, which can fail where the atom runs into others or can take them with it. Where that seemed likely, a weaker kick was tried too.", "limits": "This is one site and one direction, and counts only the first flight. What leaves is taken to be neutral, and the electrons stay in their lowest state that was found. Their total spin is free to change, which a real flight may be too quick for, and would then cost more. There are no vibrations, which would spread the threshold, and no spin–orbit coupling, which would lower it for a heavy open-shell atom. It isn't the ion energy at which sputtering begins, since an ion passes on only part of its energy, and that has to be turned outwards.", "check_against_measurements": "Three thresholds in r²SCAN were checked against electron-beam damage. A threshold's largest part is the energy to free an atom, which was checked by 24 elements' cohesive energies, without zero-point or spin–orbit terms. In r²SCAN those are a mean of 0.36 eV (6%) off, and the differences between elements 0.51 eV (25%), of which 94% have the right sign. The three thresholds meet the marks that were set beforehand, and those differences miss theirs, of 20%. Neither check has a surface of this sort, so it's unchecked.", "slab": "Hf₃₂F₁₆O₅₆, over 106 Å². The slab was cut from the bulk crystal, with 4 trilayers, of which the lowest is held. Water was split on it, at places that were sought with the learned potential PET-MAD and ranked in r²SCAN+rVV10, and each OH was then replaced by F. Its back has the same ending, which is held too. A form in which half of the F have changed places with O is lower by about 0.01 eV for each F. A search found a rearranged form of the unmodified surface that r²SCAN+rVV10 puts 0.20 eV a cell lower, which wasn't used. Its lattice is r²SCAN+rVV10's, from our DFT code. Its free atoms were relaxed in r²SCAN in VASP, to a largest force of 0.04 eV/Å.", "threshold_in_r²SCAN": {"eV": 11.8, "between_eV": [11.53, 12.16], "found": "as the middle of those two kicks, to within 2.7%", "the_O_leaves_just_above_it_as": "O", "ratio_to_the_frozen_removal_energy": 1.19}, "the_kicked_atoms": {"about": "In r²SCAN, before the kick. Bonds are judged by distance, up to 1.25 times the covalent radii's sum, but none is counted between a compound's cations, and only one for an H on a non-metal. Bader's charges scatter by about 0.1 e between like atoms.", "kicked_mass_Da": 16.0, "depth_of_the_O_under_the_highest_atom_Å": 1.71, "bonds_to_the_rest_Å": {"O–Hf": [2.03, 2.05, 2.2]}, "Bader_charges_e": {"the_kicked_O": -1.3, "mean_of_the_atoms_that_hold_it": {"Hf": 2.64}}, "the_slab's_gap_on_these_k_points_eV": 4.82}, "frozen_removal_energy": {"about": "The energy to take the kicked atoms far away with every atom frozen, theirs and the slab's, as single points on the r²SCAN structure. The slab and the free atoms are each neutral, and each the lowest that a few starting spins led to. The other methods start from r²SCAN's electronic states, and only rVV10 has long-range dispersion. Nothing relaxes, so it's more than a desorption energy.", "eV": {"r²SCAN": 9.98, "r²SCAN+rVV10": 10.08, "PBEsol": 10.21, "RPBE": 9.16, "HSE06": 9.6}, "the_methods": "agree that it costs energy", "spread_eV": 1.05, "spread_%_of_r²SCAN's": 10.5, "moments_in_r²SCAN_μB": {"free O": 2, "the slab that is left": 0.0}}, "trials_in_r²SCAN": [{"kick_eV": 11.53, "outcome": "the O turned back", "after_fs": 134, "steps_calculated": 72, "highest_rise_Å": 4.41, "gained_by_changes_of_spin_state_eV": 0.07, "drift_of_the_total_energy_%_of_the_kick": 1.2}, {"kick_eV": 12.16, "outcome": "O leaves", "after_fs": 86, "steps_calculated": 60, "highest_rise_Å": 4.92, "kinetic_energy_along_the_normal_eV": 0.67, "binding_that_remains_eV": 0.18, "spare_eV": 0.4, "gained_by_changes_of_spin_state_eV": 0.08, "drift_of_the_total_energy_%_of_the_kick": 0.8}, {"kick_eV": 14.27, "outcome": "O leaves", "after_fs": 52, "steps_calculated": 56, "highest_rise_Å": 4.55, "kinetic_energy_along_the_normal_eV": 3.25, "binding_that_remains_eV": 0.21, "spare_eV": 2.92, "gained_by_changes_of_spin_state_eV": 0.04, "drift_of_the_total_energy_%_of_the_kick": 0.8}], "the_slowest_flight_that_left": {"about": "In r²SCAN, after the kick of 12.16 eV. The rise, the kinetic energy and the pull are along the normal, for the centre of mass of the kicked atoms with any ligands that hung on them, less any that have broken away. Their moment is that within the PAW spheres, which hold only part of it.", "columns": ["fs", "rise_Å", "kinetic_energy_eV", "the_cell's_potential_energy_eV", "pull_back_eV_per_Å", "moment_μB"], "rows": [[4.51, 0.54, 11.27, 0.9, 2.67, 0.0], [9.29, 1.07, 9.5, 2.59, 4.03, 0.0], [13.69, 1.52, 7.41, 4.47, 5.29, 0.0], [19.94, 2.05, 4.86, 6.73, 2.74, 0.67], [27.4, 2.58, 3.57, 7.99, 2.6, 0.95], [34.73, 3.02, 2.51, 8.94, 2.17, 1.05], [45.47, 3.55, 1.58, 9.92, 1.37, 1.21], [58.73, 4.07, 1.05, 10.36, 0.71, 1.33], [74.39, 4.58, 0.77, 10.71, 0.41, 1.4]], "hardest_pull_eV_per_Å": 5.55, "at_a_rise_of_Å": 1.78, "as_O_comes_clear": {"angle_from_the_normal_deg": 19, "kinetic_energy_of_its_sideways_motion_eV": 0.08, "kinetic_energy_of_the_slab_eV": 0.6, "largest_move_of_an_atom_of_the_slab_Å": 0.29}}, "least_energy_of_a_particle_that_could_give_the_kick": {"about": "By the kinematics of one elastic head-on collision, from the r²SCAN threshold. They hold only for one direct hit from behind the atom, as by an electron that has crossed a thin foil, and aren't thresholds for a plasma's ions.", "an_ion_eV": {"He": 18.5, "Ne": 12.0, "Ar": 14.5, "Kr": 22.0, "Xe": 30.6}, "an_electron_keV": 80.1}, "tests_of_the_method": {"The frozen removal energy in r²SCAN on a shifted 2×2 mesh": {"eV": 10.01, "difference_eV": 0.04, "difference_%": 0.4}}, "structure": {"about": "In Å, with atoms counted from 0.", "cell": [[10.179, 0.0, 0.0], [0.0, 10.368, 0.0], [0.0, 0.0, 24.4]], "symbols": ["F", "F", "F", "F", "O", "O", "O", "O", "F", "F", "F", "F", "Hf", "Hf", "Hf", "Hf", "Hf", "Hf", "Hf", "Hf", "O", "O", "O", "O", "O", "O", "O", "O", "O", "O", "O", "O", "O", "O", "O", "O", "Hf", "Hf", "Hf", "Hf", "Hf", "Hf", "Hf", "Hf", "O", "O", "O", "O", "O", "O", "O", "O", "O", "O", "O", "O", "O", "O", "O", "O", "Hf", "Hf", "Hf", "Hf", "Hf", "Hf", "Hf", "Hf", "O", "O", "O", "O", "O", "O", "O", "O", "O", "O", "O", "O", "O", "O", "O", "O", "Hf", "Hf", "Hf", "Hf", "Hf", "Hf", "Hf", "Hf", "F", "F", "F", "F", "O", "O", "O", "O", "F", "F", "F", "F"], "positions": [[4.031, 1.17, 2.0], [4.032, 6.354, 2.0], [9.121, 1.17, 2.0], [9.121, 6.354, 2.0], [4.256, 8.927, 2.235], [9.346, 8.927, 2.235], [4.256, 3.742, 2.235], [9.346, 3.743, 2.235], [6.488, 6.151, 2.609], [6.487, 0.966, 2.609], [1.398, 0.966, 2.609], [1.398, 6.151, 2.609], [8.123, 10.096, 3.149], [8.124, 4.912, 3.149], [3.034, 10.096, 3.149], [3.034, 4.912, 3.149], [0.0, 7.572, 3.374], [0.001, 2.387, 3.374], [5.09, 7.572, 3.374], [5.09, 2.387, 3.374], [6.765, 3.53, 3.748], [1.676, 8.714, 3.748], [1.676, 3.53, 3.748], [6.765, 8.714, 3.748], [8.695, 6.424, 4.466], [3.606, 1.24, 4.466], [8.695, 1.24, 4.466], [3.606, 6.424, 4.466], [9.116, 9.081, 4.772], [4.026, 9.08, 4.772], [9.116, 3.896, 4.772], [4.026, 3.896, 4.772], [5.937, 6.788, 5.261], [5.937, 1.603, 5.261], [0.847, 6.788, 5.261], [0.847, 1.603, 5.261], [2.455, 2.775, 5.661], [2.455, 7.959, 5.66], [7.545, 2.775, 5.66], [7.545, 7.959, 5.66], [9.798, 5.414, 6.113], [9.798, 0.23, 6.113], [4.709, 5.414, 6.113], [4.709, 0.23, 6.113], [1.268, 4.217, 6.449], [6.357, 4.217, 6.449], [1.268, 9.401, 6.449], [6.357, 9.401, 6.449], [8.232, 6.509, 7.042], [8.232, 1.325, 7.043], [3.143, 6.509, 7.043], [3.143, 1.325, 7.043], [3.614, 3.846, 7.347], [3.614, 9.03, 7.347], [8.704, 3.846, 7.347], [8.704, 9.03, 7.347], [0.397, 0.952, 7.949], [5.487, 0.952, 7.949], [5.487, 6.136, 7.949], [0.397, 6.136, 7.949], [2.049, 4.94, 8.28], [2.049, 10.124, 8.28], [7.139, 4.939, 8.28], [7.139, 10.124, 8.28], [9.386, 7.585, 8.732], [9.386, 2.401, 8.732], [4.297, 7.585, 8.732], [4.297, 2.401, 8.732], [0.824, 8.743, 9.12], [0.824, 3.559, 9.12], [5.914, 8.743, 9.12], [5.913, 3.559, 9.12], [2.722, 6.458, 9.623], [7.812, 6.458, 9.623], [2.722, 1.273, 9.623], [7.812, 1.274, 9.623], [3.157, 9.112, 9.92], [8.246, 3.928, 9.92], [3.157, 3.928, 9.92], [8.246, 9.112, 9.92], [5.063, 1.662, 10.661], [10.152, 1.663, 10.661], [10.153, 6.847, 10.661], [5.063, 6.847, 10.661], [6.748, 7.967, 11.01], [6.748, 2.783, 11.01], [1.659, 7.967, 11.01], [1.658, 2.783, 11.01], [3.708, 0.272, 11.246], [3.708, 5.456, 11.246], [8.798, 0.272, 11.246], [8.797, 5.456, 11.246], [0.27, 4.223, 11.743], [5.36, 9.408, 11.744], [0.27, 9.407, 11.743], [5.36, 4.223, 11.743], [2.487, 6.626, 12.159], [7.577, 6.626, 12.158], [2.487, 1.442, 12.158], [7.577, 1.441, 12.158], [7.804, 9.194, 12.373], [7.804, 4.01, 12.373], [2.715, 9.194, 12.372], [2.714, 4.01, 12.373]], "held_atoms": [0, 1, 2, 3, 4, 5, 6, 7, 8, 9, 10, 11, 12, 13, 14, 15, 16, 17, 18, 19, 20, 21, 22, 23, 24, 25, 26, 27], "kicked_atoms": [80], "direction_of_the_kick": [0, 0, 1], "moves_of_over_0.2_Å_by_the_end_of_the_trial_at_12.16_eV": {"O 80": [-0.19, -0.41, 4.92], "Hf 85": [-0.01, -0.04, 0.22], "Hf 88": [0.02, 0.06, 0.28]}}, "run_times": ["r²SCAN relaxation in VASP (104 atoms): 489 s on 32 vCPUs (AMD EPYC).", "single point in VASP (r²SCAN), 6 runs (103 to 104 atoms): 113 to 1,316 s each on 32 vCPUs (AMD EPYC, Intel Xeon).", "single points of a free atom or molecule in VASP, in several spin states (r²SCAN) (1 atoms): 37 s on 16 vCPUs (AMD EPYC).", "a leg of a r²SCAN trajectory in VASP, 7 runs (104 atoms): 1,514 to 4,763 s each on 32 vCPUs (AMD EPYC, Intel Xeon).", "single points in VASP (r²SCAN, r²SCAN+rVV10, PBEsol, RPBE), 2 runs (103 to 104 atoms): 170 to 178 s each on 32 vCPUs (AMD EPYC).", "single points of a free atom or molecule in VASP, in several spin states (r²SCAN, r²SCAN+rVV10, PBEsol, RPBE) (1 atoms): 45 s on 16 vCPUs (AMD EPYC).", "r²SCAN single point in VASP, with Bader's charges by critic2 (104 atoms): 116 s on 32 vCPUs (AMD EPYC).", "single points in VASP (r²SCAN, HSE06), 2 runs (103 to 104 atoms): 668 to 670 s each on 32 vCPUs (AMD EPYC).", "single points of a free atom or molecule in VASP, in several spin states (r²SCAN, HSE06) (1 atoms): 55 s on 16 vCPUs (AMD EPYC)."]}